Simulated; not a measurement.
{"property": "capture of carriers at a defect's level", "host": "β-Ga₂O₃", "formula": "Ga2O3", "space_group": "C2/m", "defect": "Zr on a site of Ga next to a vacancy of Ga", "symbol": "Zr_Ga–v_Ga", "level": "(-1/-2)", "lies_on": "site 1 of Ga's 2 kinds (4 O at a mean 1.84 Å in the crystal) and site 1 of Ga's 2 kinds (4 O at a mean 1.84 Å in the crystal)", "method": "Every value is calculated by DFT, and not measured, in our plane-wave PAW DFT code. Each is under its method's name: the screened hybrid HSE06; DD-r²SCAN, which is r²SCAN with a share of 1/ε∞ = 0.265 of unscreened exact exchange; the middle-range hybrid HISS; or plain r²SCAN, whose gap is too narrow. The cell has 170 sites, on r²SCAN's lattice, with one mean-value k-point and smooth cutoffs centred on 510 eV (HSE06 and HISS) and 540 eV (DD-r²SCAN and r²SCAN). Each charge's start came from a search of many sites, shapes and spins in r²SCAN and HSE06, on an earlier build, or from further HSE06 relaxations that bettered it. HSE06 relaxed those starts. To find two states that a downhill path joins, one charge's structure is then given the other charge and relaxed. Each method relaxed both states at those spins, and followed each along the line through the minima, with closed shells kept unpolarised. Lower electronic states were searched for at both minima's structures, and not at the other points. The points take a looser SCF tolerance than the default, which moved a test's energy by under 0.2 meV. Where the carrier leaves its orbital on the defect, the difference of the two curves is extended as a straight line. Levels have Kumagai and Oba's correction (Phys. Rev. B 89, 195205), and count from that method's own band edges. The ions beyond the cell are added, as a second vibration that a point charge displaces, to the relaxation energies, Huang–Rhys factors, light, barriers and cross-sections. Cross-sections follow Alkauskas, Yan and Van de Walle (Phys. Rev. B 90, 075202), on each method's anharmonic curves. All take HSE06's electron–phonon coupling with the bands within 26 meV of the edge, uncorrected for the cell's charge, and a point charge's Sommerfeld factor at HSE06's harmonic mean mass. That analysis is by our own code. There is no spin–orbit coupling, dispersion term, vibrational entropy or narrowing of the gap by vibrations.", "lab_check": {"result": "This kind missed most of the marks that were set before it was compared with measurements. Only its levels passed. The figures are HSE06's, mostly for Si, Ge and GaN, and no gate oxide or silicon nitride was checked.", "levels": "Passed in HSE06 and DD-r²SCAN, and missed in the other two. 55 of 57 were found, and missed by 0.13 eV on average (10% of the gap), and by up to 0.67. DD-r²SCAN's missed by 0.13, HISS's by 0.18 and r²SCAN's by 0.28. Differences within a host missed by 0.14 eV, which is 90% of their mean size, though those over 0.2 eV had the right sign in 93% of pairs. The only three in oxides (Ga₂O₃ and ZnO) were all about 0.4 eV too shallow (34 to 71% of their depth). HSE06's gaps of GaN and AlN are 8% too narrow, and the other hybrids' 5 to 16% too wide. Oxides' gaps may be further off.", "relaxation_energies": "Missed. 20 were too large by 0.17 eV on average (53% of the measured mean), as an offset and not a factor, and the other hybrids' were larger still. In GaN about 0.07 eV of that comes from how the measured ones are defined. Changes within a host were good to 28%, and those over 0.1 eV had the right sign in 96% of pairs. Ten phonon energies were 37% too low, largely as they leave out the ions beyond the cell.", "light": "Missed. All 16 energies were too low, by 0.45 eV on average (17%; DD-r²SCAN's missed by 12% and HISS's by 11%) and by up to 1.3 in ZnO, though changes over 0.2 eV within a host all had the right sign. Ten widths in GaN were within 11% on average, but their order was unreliable.", "cross_sections": "Missed badly. 30 of 44 got a value. The 16 that release under three times their relaxation energy were off by a median factor of 10, and by up to 10⁵. The other 14 were off by a median factor of about 6,000, and by up to 10¹⁰ or more, nearly all too low, as were all 7 at attractive centres.", "barriers": "Missed. The cross-sections' own had a value for only 11, which missed by 0.02 eV on average, or as much as their size. Of the 16 classical barriers on the curves, 8 were under 0.1 eV, and the rest were 0.12 to 2.3 eV. So a high barrier or a small cross-section here doesn't show that the real capture is slow."}, "known_error": "A random sample, of 69 levels of 25 defects, was repeated in HSE06 in a cell about twice as large, at one k-point. In gaps over 2 eV the levels moved by 0.3% of the gap on average, the relaxation energies by 1.5% of their mean and the barriers by 5% of theirs. In narrower gaps those were 1.3%, 7% and 27%, the last mostly in a few cases. Cross-sections typically moved under twofold, but at worst by over 10⁵ (in Ge). By the later, fuller set of those repeats, about one in nine distances between the minima, and one in seven Huang–Rhys factors, moved by 10% or more. Searching 26 crossings in all coordinates changed their barriers by about 20% of their mean, and lowered 5 by over 0.1 eV. In a small cell, VASP's HSE06 repeated 172 sums of the two relaxation energies to 0.3% of their mean in the wider gaps, and to 0.5% in the narrower. In one more it ended in another electronic state, and was 55% higher. A barrier that rests on an extended curve is rough. Searching 61 defects again, with three times the random moves, found a lower state at 7 of their 183 stable charges (4%).", "definitions": "Q is the mass-weighted distance along the straight line from the higher charge's minimum (x = 0) to the lower's (x = 1). A charge's relaxation energy is its energy at the other's structure above its own minimum. Its phonon energy is from the cell's curvature along Q about that minimum, and its Huang–Rhys factor counts the phonons in its relaxation. A barrier on the curves is the least classical energy at which the two states meet, with the carrier at its band's edge. Tunnelling or a crossing off the line can make a real activation energy far lower, and a repulsive centre's field adds to it. Marcus's is (released − λ)²/4λ, for the mean relaxation energy λ, where the two are within twofold. A capture is inverted if it releases more than the final charge's relaxation energy. Light's energies are vertical ones, between the level and that band's edge. They're given where they lie in the gap and both charges keep the carrier on the defect, and don't show that it glows. A width is at half height, for a Gaussian. It takes one vibration along the line for all those in the cell, and so is narrower than they would give wherever soft and stiff ones both take part. A cross-section is for direct capture by many phonons alone, into one final structure, and is the coefficient over √(3kT/m), with the density-of-states mass. It leaves out capture through excited or hydrogen-like states, other vibrations, Auger capture and light, so a real one can be far larger. The carrier is taken to be in its band, though many oxides trap holes by themselves. A host's atom between the sites, with an empty site beside it, has sometimes just swung aside by about 1 Å, with its bonds whole. A small v is a vacancy.", "notes_with_values_in_HSE06_unless_they_name_another_method": ["In this host HSE06 traps a hole with no defect, about 0.24 eV from its band's edge. So a defect binds one only by as much as its level is deeper than that.", "Some of these results are doubtful; see the notes after them."], "band_gap_eV": {"HSE06": 4.21, "DD-r²SCAN": 5.54, "HISS": 5.39, "r²SCAN": 3.02}, "level_above_valence_band_eV": {"HSE06": 1.48, "DD-r²SCAN": 2.29, "HISS": 2.13, "r²SCAN": 0.71}, "distance_between_the_minima_u½Å": {"HSE06": 2.64, "DD-r²SCAN": 2.71, "HISS": 2.75, "r²SCAN": 2.39}, "longest_move_of_an_atom_Å": {"HSE06": 0.14, "DD-r²SCAN": 0.15, "HISS": 0.15, "r²SCAN": 0.12}, "part_of_each_relaxation_energy_from_ions_beyond_the_cell_eV": 0.3, "states": [{"charge": -1, "net_spin_μB": 1, "structure_in_HSE06": "One Zr lies between the sites, with 6 O at 2.02 to 2.11 Å. A 4-fold site of Ga is empty, 1.91 Å from the Zr. A 4-fold site of Ga is empty, 1.72 Å from the Zr. The two empty sites are 3.62 Å apart.", "relaxation_is_a_rough_one_from_an_extended_curve_in": "r²SCAN", "relaxation_energy_eV": {"HSE06": 1.09, "DD-r²SCAN": 1.36, "HISS": 1.43, "r²SCAN": 0.59}, "phonon_energy_meV": {"HSE06": 33, "DD-r²SCAN": 35, "HISS": 35, "r²SCAN": 28}, "Huang_Rhys_factor": {"HSE06": 28.0, "DD-r²SCAN": 34.0, "HISS": 36.0, "r²SCAN": 14.0}}, {"charge": -2, "net_spin_μB": 0, "structure_in_HSE06": "One Zr lies between the sites, with 6 O at 2.04 to 2.09 Å. A 4-fold site of Ga is empty, 1.81 Å from the Zr. A 4-fold site of Ga is empty, 1.81 Å from the Zr. The two empty sites are 3.62 Å apart.", "relaxation_energy_eV": {"HSE06": 1.36, "DD-r²SCAN": 1.47, "HISS": 1.53, "r²SCAN": 1.11}, "phonon_energy_meV": {"HSE06": 37, "DD-r²SCAN": 38, "HISS": 39, "r²SCAN": 36}, "Huang_Rhys_factor": {"HSE06": 32.0, "DD-r²SCAN": 34.0, "HISS": 35.0, "r²SCAN": 27.0}}], "electron_capture": {"reaction": "Zr_Ga–v_Ga(-1) + e⁻ → Zr_Ga–v_Ga(-2)", "centre": "repulsive", "energy_released_eV": {"HSE06": 2.72, "DD-r²SCAN": 3.25, "HISS": 3.26, "r²SCAN": 2.32}, "Marcus's_barrier_eV": {"HSE06": 0.46, "DD-r²SCAN": 0.6, "HISS": 0.54, "r²SCAN": 0.63}, "emitted_light_eV": {"HSE06": 1.37, "DD-r²SCAN": 1.79, "HISS": 1.73, "r²SCAN": 1.21}, "its_width_at_0_K_eV": {"HSE06": 0.58, "DD-r²SCAN": 0.6, "HISS": 0.61, "r²SCAN": 0.56}, "absorbed_light_that_frees_the_carrier_eV": {"HSE06": 3.81, "DD-r²SCAN": 4.61, "HISS": 4.69}, "direct_multiphonon_cross_section_at_300_K_cm²": {"HSE06": 6.9e-21, "DD-r²SCAN": 6.4e-23, "HISS": 1.8e-22, "r²SCAN": 2.7e-20}, "its_range_among_the_hybrids_in_decades": 2.0, "in_HSE06": {"coupling_eV_per_u½Å": 0.038, "coupling_taken_at": "Zr_Ga–v_Ga(-1)", "Sommerfeld_factor_at_300_K": 0.029, "coefficient_at_300_K_cm³_per_s": 1.5e-13, "cross_section_cm²": {"150 K": 2.6e-22, "450 K": 6.9e-20}, "its_activation_energy_near_300_K_eV": 0.14}}, "hole_capture": {"reaction": "Zr_Ga–v_Ga(-2) + h⁺ → Zr_Ga–v_Ga(-1)", "centre": "attractive", "energy_released_eV": {"HSE06": 1.48, "DD-r²SCAN": 2.29, "HISS": 2.13, "r²SCAN": 0.71}, "barrier_rests_on_an_extended_curve_in": "HSE06, DD-r²SCAN, HISS and r²SCAN", "barrier_on_the_curves_eV": {"HSE06": 0.02, "r²SCAN": 0.01}, "Marcus's_barrier_eV": {"HSE06": 0.01, "DD-r²SCAN": 0.14, "HISS": 0.07, "r²SCAN": 0.01}, "emitted_light_eV": {"HSE06": 0.4, "DD-r²SCAN": 0.93, "HISS": 0.7}, "its_width_at_0_K_eV": {"DD-r²SCAN": 0.56}, "absorbed_light_that_frees_the_carrier_eV": {"HSE06": 2.84, "DD-r²SCAN": 3.76, "HISS": 3.66, "r²SCAN": 1.82}, "doubts_on_the_cross_section": "A value over 1.1e-14 cm² passes what s-wave scattering allows at 300 K, so it only shows that the capture is very fast.", "direct_multiphonon_cross_section_at_300_K_cm²": {"HSE06": 7.8e-14, "DD-r²SCAN": 1.2e-15, "HISS": 1.1e-14, "r²SCAN": 1.2e-13}, "its_range_among_the_hybrids_in_decades": 1.8, "in_HSE06": {"coupling_eV_per_u½Å": 0.0088, "coupling_taken_at": "Zr_Ga–v_Ga(-1)", "Sommerfeld_factor_at_300_K": 56.0, "coefficient_at_300_K_cm³_per_s": 4.7e-07, "cross_section_cm²": {"150 K": 1.4e-13, "450 K": 5.4e-14}, "its_activation_energy_near_300_K_eV": -0.02}}, "agreement_between_methods": {"the_level_lies": {"in the gap's lower half": "HSE06, DD-r²SCAN, HISS and r²SCAN"}, "the_lower_barrier_on_the_curves_is": {"the hole's": "HSE06, DD-r²SCAN, HISS and r²SCAN"}, "the_electron's_capture_is": {"inverted": "HSE06, DD-r²SCAN, HISS and r²SCAN"}, "the_hole's_capture_is": {"inverted": "HSE06, DD-r²SCAN, HISS and r²SCAN"}, "range_of_λ_among_the_hybrids_as_percent_of_its_mean": 19}, "atoms_in_HSE06": {"orbital_that_takes_the_carrier": "By Löwdin's projections at x = 0.5 and one k-point, which can make like atoms differ, it has 73% on O8 (mostly p), 6% on O11 (mostly p) and 6% on O9 (mostly p), and 4% on the half of the atoms that is furthest from the defect.", "bonds_and_near_distances_that_change_most_Å_from_-1_to_-2": ["O8–Ga3 2.071 → 1.933", "O8–Ga2 2.055 → 1.925", "Ga1–O8 2.011 → 1.884", "Ga1–O13 1.917 → 1.996", "O15–Ga3 1.908 → 1.984", "Ga2–O14 1.910 → 1.981", "O2–O1 2.986 → 3.055", "O5–O2 3.043 → 3.099", "O5–O1 3.042 → 3.093"], "shortest_distances_between_a_vacancy's_neighbours_Å": ["O–O 2.99 → 3.05 (3.04 in the perfect crystal)", "O–O 3.04 → 3.09 (2.95 in the perfect crystal)", "O–O 3.04 → 3.10 (2.95 in the perfect crystal)", "O–O 3.09 → 3.05 (3.04 in the perfect crystal)", "O–O 3.13 → 3.09 (2.95 in the perfect crystal)", "O–O 3.13 → 3.10 (2.95 in the perfect crystal)"], "columns": "atom | place at x = 0, in Å from the defect's middle | move to x = 1, in Å | moments at x = 0 and 1, in μB | Bader charges likewise", "about_those_places": "The cell is periodic, and some of these atoms lie nearer to each other, or to the defect's middle, by their images in the next cell than by these places."}, "curves_in_HSE06": {"columns": "x | Q in u½Å | the cell's energy in eV above its own minimum, of Zr_Ga–v_Ga(-1) | of Zr_Ga–v_Ga(-2). Brackets mark a point that the curve leaves out, as one charge's electrons are changing their state there or before it, and a dash one that wasn't obtained.", "points": ["-1.71 | -4.52 | 2.595 | 6.643", "-1.25 | -3.30 | 1.395 | 4.799", "-0.81 | -2.15 | 0.597 | 3.245", "-0.39 | -1.04 | 0.140 | 1.984", "0.00 | 0.00 | 0.000 | 1.059", "0.25 | 0.66 | 0.057 | 0.608", "0.50 | 1.32 | 0.227 | 0.276", "0.75 | 1.98 | 0.501 | 0.070", "1.00 | 2.64 | (0.788) | 0.000", "1.35 | 3.58 | (0.973) | 0.150", "1.70 | 4.50 | – | 0.613", "2.05 | 5.42 | – | 1.415", "2.40 | 6.36 | – | 2.618"]}, "host_crystal": {"primitive_cell_Å": ["0.0000 3.0398 0.0000", "-1.3888 0.0000 5.6410", "6.1283 -1.5199 0.0022"], "supercell_matrix": [[-2, -2, -1], [-4, 1, 0], [1, -1, -2]], "nearest_image_Å": 12.6, "means_over_directions_in_r²SCAN": {"optical_permittivity": 3.78, "static_permittivity": 11.0, "mean_longitudinal_optical_phonon_meV": 80}, "masses_of_one_band_and_valley_in_HSE06": {"electron": {"density_of_states": 0.27, "harmonic_mean": 0.27}, "hole": {"density_of_states": 3.7, "harmonic_mean": 3.6}}}, "notes_on_the_results": {"notes_with_values_in_HSE06_unless_they_name_another_method": ["This Zr_Ga–v_Ga(-1) lies 0.31 eV above the lowest that was found at that charge, and so is metastable. The level between the two charges' lowest states is at 1.79 eV from the valence band's edge.", "In Zr_Ga–v_Ga(-1), Zr has left its site.", "Zr_Ga–v_Ga(-1) is never the lowest charge (a negative U), by at least 0.05 eV: 0 and -2 are equal at 1.84 eV from the valence band's edge.", "In Zr_Ga–v_Ga(-2), Zr has left its site.", "In HSE06 the carrier changes its orbital on the defect between the minima. The curves keep to one orbital, so barriers beyond that change are less sure."]}, "run_times": ["HSE06 relaxation and search for lower electronic states in our DFT code, 4 runs (169 atoms): 21 to 44 s each on one H100.", "HSE06 in our DFT code: both charges' relaxations, the points of both curves, and the searches for lower electronic states (169 atoms): 261 s on one H100.", "HSE06 relaxation of the perfect supercell, and band edges in the primitive cell, in our DFT code (170 atoms): 19 s on one H200.", "HSE06 electron–phonon couplings with the band edges in our DFT code (169 atoms): 172 s on one H100.", "DD-r²SCAN in our DFT code: both charges' relaxations, the points of both curves, and the searches for lower electronic states (169 atoms): 261 s on one H100.", "DD-r²SCAN relaxation of the perfect supercell, and band edges in the primitive cell, in our DFT code (170 atoms): 17 s on one H200.", "HISS in our DFT code: both charges' relaxations, the points of both curves, and the searches for lower electronic states (169 atoms): 258 s on one H100.", "HISS relaxation of the perfect supercell, and band edges in the primitive cell, in our DFT code (170 atoms): 51 s on one H200.", "r²SCAN in our DFT code: both charges' relaxations, the points of both curves, and the searches for lower electronic states (169 atoms): 943 s on 32 vCPUs (AMD EPYC 9755).", "r²SCAN relaxation of the perfect supercell, and band edges in the primitive cell, in our DFT code (170 atoms): 20 s on 32 vCPUs (AMD EPYC)."]}